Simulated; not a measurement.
{"formula": "Cu2CdSiTeS3", "space_group": "Cm", "property": "elastic stiffness", "method": {"name": "r²SCAN, from the stresses under strains of about 1% with the atoms relaxed, at 0 K", "program": "dft", "known_error": "In our tests of r²SCAN on semiconductors and insulators without moments, the bulk modulus was typically 6% from the measured one (167 crystals), and the shear modulus 4%, mostly too high (57)."}, "notes": ["The constants are the independent ones, in Voigt's notation, with x along a and y in the plane of a and b.", "The first three moduli are a polycrystal's, as Hill's means of Reuss's and Voigt's bounds, and they give the sound speeds and the Debye temperature. The hydrostatic bulk modulus is a single crystal's, in the limit of zero pressure. The minimum conductivity is Cahill's estimate of what vibrations alone would carry in the same solid fully disordered, at high temperature, and isn't the crystal's.", "An elastically stable crystal can still have unstable vibrations.", "The values leave out spin–orbit coupling.", "The remaining notes are on the crystal's structure and ground state.", "r²SCAN puts Cu's and Ag's filled d levels too high, so such a compound's gap is typically 0.6 to 1.1 eV too narrow, and can close."], "structure": {"cell": {"a": 7.997, "b": 7.938, "c": 6.551, "beta": 125.76}, "sites": [["Cu", "4b", 0, 0.2243, 0], ["Cd", "2a", 0.4897, 0, 0.4568], ["Si", "2a", 0.9613, 0, 0.4619], ["Te", "2a", 0.3454, 0, 0.7517], ["S", "2a", 0.8821, 0, 0.7249], ["S", "4b", 0.3495, 0.2834, 0.2149]], "relaxed_in": "r²SCAN", "starting_structure": "a calculated one from the Open Quantum Materials Database"}, "values": {"bulk_modulus_GPa": 71.4, "shear_modulus_GPa": 27.9, "young_modulus_GPa": 74.1, "poisson_ratio": 0.33, "elastically_stable": true, "elastic_constants_GPa": {"C11": 123, "C12": 39.6, "C13": 56.6, "C22": 115, "C23": 62.2, "C33": 88.9, "C44": 38.8, "C55": 38.0, "C66": 18.1, "C15": 0.4, "C25": -1.0, "C35": 1.5, "C46": -1.6}, "density_g_per_cm3": 4.83, "hydrostatic_bulk_modulus_GPa": 71.3, "bulk_modulus_bounds_GPa": [71.3, 71.5], "shear_modulus_bounds_GPa": [25.6, 30.2], "universal_anisotropy_index": 0.9, "bulk_over_shear_modulus": 2.56, "young_moduli_along_x_y_z_GPa": [87.4, 70.9, 43.8], "linear_compressibilities_along_x_y_z_per_TPa": [4.16, 4.23, 5.65], "longitudinal_sound_speed_km_per_s": 4.74, "transverse_sound_speed_km_per_s": 2.4, "mean_sound_speed_km_per_s": 2.69, "debye_temperature_K": 290, "minimum_lattice_thermal_conductivity_W_per_m_K": 0.7}, "ground_state": {"method": "r²SCAN", "program": "dft", "energy_above_hull_meV_per_atom": 58, "magnetic_order": "none"}, "run_times": {"this_property": ["r²SCAN relaxation in a fixed cell for the elastic constants, 9 runs (8 atoms, 5×5×5 k-mesh): from 10 s (3 steps) to 26 s (5 steps) on 16 vCPUs (AMD EPYC), summing to 2.7 min."]}}